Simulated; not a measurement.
{"formula": "ScI2Cl", "space_group": "C2/m", "property": "electric field gradients and quadrupole couplings", "method": {"name": "r²SCAN+rVV10", "program": "dft", "known_error": "In our tests on 74 crystals, 83 quadrupole couplings of various elements lay typically 10% from the measured ones, and within 25% four times in five, though small ones can be far off."}, "notes": ["The gradients are for atoms at rest. Vzz is the tensor's principal value of largest size. A coupling is the size of eQVzz/h, for the isotope's tabulated quadrupole moment Q (Stone, IAEA, INDC(NDS)-0833, 2021).", "Spin–orbit coupling is left out, which can move the gradients at and beside I. In our tests it moved some heavy elements' by next to nothing, and Bi's in Bi₂Se₃ by over half.", "The remaining notes are on the crystal's structure and ground state.", "The gap of a halide in r²SCAN+rVV10 is typically 25 to 35% too narrow, by our tests.", "With spin–orbit coupling a gap in r²SCAN+rVV10 is usually too narrow, so it needn't be nearer the real one than the gap without."], "values": {"sites": {"Sc": {"Vzz_1e21_V_per_m2": 0.67, "asymmetry": 0.46, "isotope": "45Sc", "quadrupole_coupling_size_MHz": 3.56, "highest_NQR_line_MHz": 0.746}, "I": {"Vzz_1e21_V_per_m2": -20.1, "asymmetry": 0.19, "isotope": "127I", "quadrupole_coupling_size_MHz": 334, "highest_NQR_line_MHz": 99.6}, "Cl": {"Vzz_1e21_V_per_m2": -5.1, "asymmetry": 0.55, "Vzz_axis": "at 89° to its shortest bond (to Sc)", "isotope": "35Cl", "quadrupole_coupling_size_MHz": 10.1, "highest_NQR_line_MHz": 5.28}}}, "structure": {"cell": {"a": 7.13, "b": 11.706, "c": 7.163, "beta": 108.24}, "sites": [["Sc", "4g", 0, 0.1588, 0], ["I", "8j", 0.2488, 0.1716, 0.7532], ["Cl", "4i", 0.1934, 0, 0.2057]], "relaxed_in": "r²SCAN+rVV10", "starting_structure": "a calculated one, made by putting other elements into a structure from the Materials Project or the Crystallography Open Database and relaxing it with the learned potential PET-OMat"}, "ground_state": {"method": "r²SCAN+rVV10", "program": "dft", "energy_above_hull_meV_per_atom": 21, "magnetic_order": "none"}, "notes_on_the_results": {"notes": ["By Löwdin's projections, Cl's p orbital along the axis of Vzz holds 1.87 electrons, and the two across it 1.79 each on average. These counts move charge from anions to cations, so they compare only between sites with like neighbours, and to about 0.03 electron. In our tests an imbalance of under 0.2 electron followed the gradient poorly."]}, "run_times": {"this_property": ["r²SCAN+rVV10 single point with electric field gradients (8 atoms, 160 k-points): 44 s on 4 vCPUs (Intel Xeon).", "r²SCAN+rVV10 single point (8 atoms, 160 k-points): 40 s on 4 vCPUs (Intel Xeon).", "Together these used 5.6 vCPU-minutes."]}}